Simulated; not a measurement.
{"formula": "RuP3O9", "space_group": "P-1", "property": "band gap", "method": {"name": "HSE06, without phonons or spin–orbit coupling", "program": "dft", "known_error": "In our one test on a magnet of a 4d or 5d metal HSE06's gap was about 2 eV wider than the measured one, and in 44 magnetic insulators of 3d metals it missed by 0.7 eV on average."}, "notes": ["The least direct gap is taken within one spin.", "Excitations within a partly filled d shell can absorb light far below this gap.", "An atomic sphere holds only a third to three quarters of a 4d or 5d ion's spin.", "Coordinates of k are in the reciprocal axes of the conventional cell.", "The remaining notes are on the crystal's structure and ground state.", "r²SCAN can choose the wrong magnetic order, or give one to a crystal that really has none."], "caution": "The crystal's structure or ground state is in some doubt; see the notes after the results.", "structure": {"cell": {"a": 5.05, "b": 7.043, "c": 10.4, "alpha": 98.76, "beta": 92.14, "gamma": 91.88}, "sites": [["Ru", "1a", 0, 0, 0], ["Ru", "1g", 0, 0.5, 0.5], ["P", "2i", 0.2417, 0.3066, 0.2314], ["P", "2i", 0.473, 0.049, 0.8211], ["P", "2i", 0.4978, 0.3366, 0.6417], ["O", "2i", 0.0904, 0.2949, 0.3513], ["O", "2i", 0.0898, 0.2639, 0.1032], ["O", "2i", 0.1838, 0.0759, 0.8443], ["O", "2i", 0.2044, 0.362, 0.627], ["O", "2i", 0.3341, 0.877, 0.0696], ["O", "2i", 0.3393, 0.6625, 0.4746], ["O", "2i", 0.3833, 0.512, 0.2371], ["O", "2i", 0.4613, 0.86, 0.3057], ["O", "2i", 0.4887, 0.1717, 0.2321]], "relaxed_in": "r²SCAN", "starting_structure": "a calculated one from the Materials Project"}, "values": {"band_gap_eV": 2.57, "gap_type": "indirect", "valence_top_at": "zone-boundary point k = (0.5, −0.5, 0.5)", "conduction_bottom_at": "Γ", "least_direct_gap_eV": 2.64, "least_direct_gap_at": "zone-boundary point k = (0.5, 0, 0)", "sizes_of_the_largest_moments_within_atomic_spheres_μB": {"Ru": 0.66}}, "ground_state": {"method": "r²SCAN", "program": "dft", "energy_above_hull_meV_per_atom": 0, "band_gap_eV": 0.85, "magnetic_order": "ferrimagnetic"}, "notes_on_the_results": {"notes": ["Both edges belong to the spin of the positive moments.", "The remaining notes are on the crystal's structure and ground state.", "Its opposed Ru moments are equal, as in an antiferromagnet, and it counts as ferrimagnetic only because no symmetry relates their sites.", "The ground state leaves out spin–orbit coupling, which is strong on Ru, and can change or remove the moments, and with them the order and any gap."]}, "run_times": {"this_property": ["HSE06 single point with band energies (26 atoms, 24 k-points, bands at 5 k-points, spin-polarised): 5.7 min on 16 vCPUs (AMD EPYC)."]}}